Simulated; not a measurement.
{"material": "amorphous SiO₂/largely crystalline HfO₂ with an oxide layer of 50% Be and 50% Y", "family": "dipole layers between amorphous silica and largely crystalline hafnia", "design": {"dopant": "Be", "codopant": "Y", "share": 50}, "added_cations_1e14_per_cm2": {"Be": 3.63, "Y": 3.63}, "method": "Learned potentials made this structure. NEP89 quenched the two films, and PET-MAD relaxed them, and then, with every mass set to 25 u, melted the middle of the stack at 5000 K, held it at 3200 K for 4.5 ps, cooled it to 1400 K in 9 ps and then to 100 K, and relaxed it. r²SCAN at 500 eV (PAW, Γ point, dipole correction) then relaxed it for up to 12 steps, towards 0.12 eV/Å. Atoms tagged 0 stayed where the potentials put them, and those tagged 2 moved as one body. The undoped stacks' and crystalline oxides' values were calculated beforehand in the DFT code, with the same PAW files. A threshold shift is the vacuum step of a blank, which is the same stack with a layer of HfO₂, less this stack's.", "check_against_measurements": "This method missed its check: for six elements, differences between mean shifts were 0.32 V off, where 0.25 was allowed and predicting no change gives 0.44. That supports a large change's direction, and not its size. The other quantities are unchecked. No measured shift was compared for Be. Measured with Y alone, in other stacks: −0.14 V for 0.1 nm of its oxide, and −0.22 V for 0.7 nm (Zheng et al., IEEE Transactions on Electron Devices, 2022).", "limits": "There is no silicon channel, gate metal or fixed charge, and the layer was put at the interface by hand. The potentials have no explicit long-range electrostatics. PET-MAD's energies favour large dipoles more than r²SCAN's do, so it probably exaggerates differences between layers. The slab's free faces can set its gap. The melt's height is fixed by an assumed volume for each oxide, which the added thickness mostly repeats.", "note": "This is one small glass. Its step scatters from glass to glass by 0.6 to 1.2 V, depending on the layer, so only the mean of many is a prediction. A state's shares are as the DFT code divides it among the atoms, and another division would give other shares.", "zero_of_the_shifts": "The blank only adds HfO₂ to HfO₂, which should shift nothing, yet its vacuum step lies 0.26 ± 0.05 V from that of the stack with no layer, for an unknown cause. So the zero of these shifts is unsure by about that much, and those from the blank were mostly more negative than the measured ones. This layer's mean shift is negative from the blank and positive from the stack with no layer, so the calculation doesn't show which way it moves a threshold.", "threshold_shift_of_all_cells_V": {"mean": -0.148, "standard_error": 0.07, "cells": 128, "mean_from_the_stack_with_no_layer": 0.117}, "r2SCAN": {"vacuum_step_hafnia_less_silica_eV": -1.383, "slab_gap_eV": 4.531, "highest_filled_state_shares": {"O": 0.94, "Si": 0.03, "Hf": 0.0, "Y": 0.0, "Be": 0.02}, "lowest_empty_state_shares": {"O": 0.42, "Si": 0.0, "Hf": 0.56, "Y": 0.02, "Be": 0.0}, "threshold_shift_V": 0.467, "largest_force_left_eV_per_angstrom": 0.068, "dopants": {"Be": {"effective_coordination_number": 3.31, "oxygen_bond_angstrom": 1.593, "share_of_its_oxygens_on_Si": 0.79, "share_of_its_oxygens_on_Hf": 0.43}, "Y": {"effective_coordination_number": 4.46, "oxygen_bond_angstrom": 2.217, "share_of_its_oxygens_on_Si": 0.71, "share_of_its_oxygens_on_Hf": 0.41}}, "Si_O_Si_bridges": 37, "oxygens_on_one_Si": 22, "O_O_bonds": 0}, "structure_from_the_learned_potentials": {"cell_angstrom": [10.5, 10.5, 29.0], "elements": "O O O O O O O O O O Si O O Si O Si O Si Si Si O O Si O Si Si O O O O O O O O O Si Si Si Si O O O O Si Si Si Si O O O O O O Si O Si Si Si O Si Si O O O Si O O O O O O O O O Hf O O Hf O O O O Hf Hf O Hf Hf O O O O O O O Hf Hf Hf O O O Hf O O O O Hf O O O O O Hf Hf O O O O Hf O O O Hf Hf O O Hf Hf O O O Hf O Hf O O Hf Hf O Hf O Hf O O O O Y Be O Y Be Y O Be O Y Be O O O O O O", "tags": "111111010110011001101100110001111110100000001100101011010100010101000000212212122222111121121111122112211112221212222211212122112222211111212211111111111111111111", "positions_angstrom": [[5.341, 7.838, 13.498], [4.766, 9.289, 15.399], [7.252, 0.573, 13.065], [0.853, 0.046, 11.016], [10.219, 4.172, 10.891], [3.16, 5.438, 13.406], [4.453, 9.65, 7.141], [2.098, 7.774, 13.187], [8.537, 1.467, 6.692], [9.172, 6.634, 11.26], [5.909, 8.194, 14.96], [7.376, 3.233, 5.38], [0.946, 4.693, 7.381], [5.393, 2.866, 16.023], [6.006, 10.428, 10.961], [6.876, 3.673, 9.303], [5.668, 2.308, 6.904], [1.028, 0.359, 15.225], [1.238, 3.613, 10.749], [7.638, 4.477, 6.42], [7.649, 4.579, 10.402], [6.913, 2.126, 9.884], [7.037, 1.801, 6.165], [3.736, 7.984, 9.2], [9.572, 5.77, 14.913], [10.126, 10.215, 9.972], [4.227, 7.091, 6.793], [0.634, 2.072, 6.973], [2.06, 8.692, 7.275], [3.228, 0.331, 12.293], [6.29, 7.024, 16.066], [4.299, 6.369, 11.164], [8.756, 10.224, 10.858], [2.272, 4.818, 11.002], [9.982, 8.518, 13.086], [10.15, 5.696, 7.405], [8.838, 7.508, 12.589], [1.544, 3.213, 7.711], [5.978, 0.838, 9.552], [6.539, 0.26, 5.788], [0.088, 8.867, 9.107], [5.784, 6.479, 8.77], [7.687, 3.846, 7.918], [4.573, 2.698, 8.03], [7.466, 10.048, 11.815], [2.178, 6.44, 14.219], [0.469, 8.68, 7.525], [9.09, 5.178, 6.28], [3.997, 7.952, 17.744], [5.279, 3.87, 8.945], [0.968, 0.786, 13.642], [10.352, 9.984, 6.749], [6.41, 4.065, 16.344], [1.675, 0.874, 12.171], [9.738, 0.863, 8.88], [3.638, 5.027, 11.883], [5.798, 6.813, 7.163], [9.131, 5.286, 10.386], [4.536, 1.378, 8.986], [9.944, 0.983, 7.279], [3.575, 8.362, 7.611], [2.765, 7.023, 15.62], [6.461, 5.6, 6.334], [1.59, 2.451, 11.822], [6.073, 9.755, 7.004], [4.534, 3.694, 11.897], [9.519, 5.755, 8.898], [6.605, 8.215, 6.852], [3.15, 3.108, 7.37], [6.627, 10.364, 8.42], [1.504, 2.949, 9.298], [10.481, 7.232, 7.008], [4.536, 1.358, 21.803], [9.774, 5.235, 19.897], [1.034, 8.079, 23.193], [1.031, 9.333, 21.61], [1.202, 9.219, 15.115], [6.282, 5.494, 22.092], [10.132, 0.84, 15.911], [1.036, 6.607, 21.805], [6.282, 4.12, 23.563], [8.03, 9.335, 21.61], [9.783, 5.496, 22.093], [4.535, 2.827, 23.194], [8.031, 7.789, 17.829], [1.026, 3.836, 19.47], [3.08, 9.002, 16.276], [9.743, 7.954, 19.672], [8.033, 6.61, 21.802], [0.657, 5.851, 14.402], [6.126, 7.916, 19.392], [1.036, 4.081, 21.613], [6.333, 5.252, 19.896], [6.28, 10.37, 19.925], [2.676, 6.478, 18.365], [1.005, 9.088, 19.54], [2.701, 1.272, 18.162], [2.785, 1.68, 23.62], [2.783, 4.12, 23.571], [2.909, 2.731, 19.574], [8.083, 3.849, 19.485], [9.778, 1.681, 23.62], [2.785, 6.931, 23.62], [8.309, 2.671, 17.687], [6.285, 2.772, 19.587], [6.287, 6.392, 18.066], [4.468, 5.396, 18.064], [6.283, 9.371, 23.568], [8.034, 1.363, 21.794], [4.533, 6.609, 21.801], [2.765, 0.017, 19.949], [9.781, 0.245, 22.093], [4.588, 3.911, 19.461], [6.282, 6.928, 23.62], [9.783, 6.931, 23.619], [4.539, 9.334, 21.608], [4.53, 4.082, 21.612], [2.783, 0.245, 22.093], [2.736, 7.904, 19.874], [2.437, 0.634, 16.028], [1.032, 1.358, 21.81], [4.426, 9.106, 19.495], [4.535, 8.079, 23.192], [4.291, 10.431, 17.915], [2.784, 9.372, 23.562], [8.033, 2.829, 23.189], [9.852, 1.284, 18.205], [9.792, 2.676, 19.753], [8.033, 4.087, 21.607], [6.288, 1.678, 23.617], [8.032, 8.079, 23.194], [9.782, 4.122, 23.564], [6.286, 0.242, 22.092], [1.022, 2.48, 17.902], [4.489, 2.606, 17.446], [9.843, 6.565, 18.186], [7.997, 9.133, 19.421], [9.391, 6.915, 16.087], [1.033, 2.83, 23.197], [1.063, 10.452, 18.08], [2.784, 5.492, 22.097], [9.778, 9.372, 23.565], [9.727, 10.487, 19.904], [2.749, 5.205, 19.974], [7.438, 8.875, 15.169], [6.287, 1.177, 18.148], [7.976, 7.711, 16.22], [8.154, 10.477, 17.823], [3.93, 8.391, 12.055], [4.615, 6.78, 9.637], [4.93, 1.88, 12.849], [4.559, 2.802, 14.663], [0.819, 8.553, 13.738], [1.013, 5.257, 18.0], [8.054, 0.438, 15.19], [7.995, 4.034, 16.623], [1.094, 7.78, 17.904], [8.595, 6.359, 13.722], [6.36, 1.486, 15.924], [8.071, 5.233, 17.922], [9.072, 4.379, 15.505], [7.545, 8.475, 12.215]]}, "structure_after_r2SCAN": {"cell_angstrom": [10.5, 10.5, 29.0], "elements": "O O O O O O O O O O Si O O Si O Si O Si Si Si O O Si O Si Si O O O O O O O O O Si Si Si Si O O O O Si Si Si Si O O O O O O Si O Si Si Si O Si Si O O O Si O O O O O O O O O Hf O O Hf O O O O Hf Hf O Hf Hf O O O O O O O Hf Hf Hf O O O Hf O O O O Hf O O O O O Hf Hf O O O O Hf O O O Hf Hf O O Hf Hf O O O Hf O Hf O O Hf Hf O Hf O Hf O O O O Y Be O Y Be Y O Be O Y Be O O O O O O", "tags": "111111010110011001101100110001111110100000001100101011010100010101000000212212122222111121121111122112211112221212222211212122112222211111212211111111111111111111", "positions_angstrom": [[5.079, 7.886, 13.155], [4.491, 9.265, 15.092], [7.144, 0.51, 12.952], [0.785, 0.007, 10.96], [10.143, 4.121, 10.871], [2.998, 5.437, 13.356], [4.453, 9.65, 7.141], [1.847, 7.724, 13.087], [8.537, 1.467, 6.692], [9.194, 6.655, 11.171], [5.627, 8.166, 14.626], [7.376, 3.233, 5.38], [0.946, 4.693, 7.381], [4.905, 2.886, 15.758], [5.91, 10.39, 10.892], [6.876, 3.673, 9.303], [5.668, 2.308, 6.904], [0.705, 0.345, 15.06], [1.17, 3.6, 10.734], [7.638, 4.477, 6.42], [7.616, 4.604, 10.392], [6.924, 2.12, 9.863], [7.037, 1.801, 6.165], [3.736, 7.984, 9.2], [9.274, 5.676, 14.687], [10.051, 10.187, 9.946], [4.227, 7.091, 6.793], [0.634, 2.072, 6.973], [2.06, 8.692, 7.275], [3.066, 0.283, 12.272], [5.946, 6.964, 15.707], [4.185, 6.312, 11.091], [8.668, 10.17, 10.792], [2.158, 4.831, 10.985], [9.735, 8.5, 13.053], [10.15, 5.696, 7.405], [8.663, 7.474, 12.457], [1.544, 3.213, 7.711], [5.978, 0.838, 9.552], [6.539, 0.26, 5.788], [0.088, 8.867, 9.107], [5.784, 6.479, 8.77], [7.687, 3.846, 7.918], [4.573, 2.698, 8.03], [7.349, 9.982, 11.716], [1.907, 6.376, 14.102], [0.469, 8.68, 7.525], [9.09, 5.178, 6.28], [3.765, 7.878, 17.448], [5.279, 3.87, 8.945], [0.694, 0.76, 13.493], [10.352, 9.984, 6.749], [5.973, 4.039, 16.053], [1.537, 0.863, 12.116], [9.738, 0.863, 8.88], [3.535, 5.003, 11.854], [5.798, 6.813, 7.163], [9.106, 5.275, 10.366], [4.536, 1.378, 8.986], [9.944, 0.983, 7.279], [3.575, 8.362, 7.611], [2.397, 6.954, 15.553], [6.461, 5.6, 6.334], [1.532, 2.438, 11.796], [6.073, 9.755, 7.004], [4.425, 3.666, 11.862], [9.519, 5.755, 8.898], [6.605, 8.215, 6.852], [3.15, 3.108, 7.37], [6.627, 10.364, 8.42], [1.504, 2.949, 9.298], [10.481, 7.232, 7.008], [4.086, 1.354, 21.464], [9.333, 5.233, 19.571], [0.584, 8.075, 22.854], [0.581, 9.328, 21.27], [0.95, 9.213, 14.99], [5.833, 5.49, 21.753], [9.786, 0.821, 15.688], [0.586, 6.603, 21.466], [5.832, 4.115, 23.223], [7.58, 9.33, 21.271], [9.334, 5.492, 21.753], [4.086, 2.823, 22.855], [7.603, 7.766, 17.513], [0.598, 3.852, 19.138], [2.861, 9.061, 16.05], [9.294, 7.958, 19.374], [7.583, 6.606, 21.463], [0.383, 5.753, 14.228], [5.746, 7.902, 19.129], [0.587, 4.077, 21.274], [5.878, 5.252, 19.555], [5.836, 10.376, 19.578], [2.256, 6.466, 17.939], [0.577, 9.057, 19.213], [2.27, 1.269, 17.912], [2.336, 1.675, 23.281], [2.333, 4.116, 23.232], [2.464, 2.741, 19.298], [7.63, 3.841, 19.153], [9.329, 1.677, 23.281], [2.336, 6.927, 23.281], [7.843, 2.616, 17.36], [5.85, 2.764, 19.274], [5.816, 6.406, 17.737], [4.036, 5.34, 17.707], [5.833, 9.367, 23.229], [7.584, 1.358, 21.455], [4.084, 6.605, 21.462], [2.359, 0.01, 19.632], [9.331, 0.241, 21.754], [4.146, 3.906, 19.137], [5.832, 6.924, 23.28], [9.334, 6.926, 23.279], [4.09, 9.33, 21.268], [4.081, 4.078, 21.272], [2.333, 0.241, 21.753], [2.328, 7.907, 19.475], [2.115, 0.679, 15.82], [0.583, 1.353, 21.47], [4.034, 9.07, 19.19], [4.085, 8.074, 22.853], [3.844, 10.364, 17.576], [2.334, 9.368, 23.222], [7.584, 2.825, 22.85], [9.433, 1.279, 17.921], [9.346, 2.689, 19.428], [7.584, 4.082, 21.268], [5.838, 1.674, 23.278], [7.583, 8.075, 22.854], [9.332, 4.118, 23.225], [5.836, 0.238, 21.753], [0.605, 2.464, 17.618], [4.065, 2.577, 17.207], [9.411, 6.55, 17.898], [7.566, 9.114, 19.091], [9.033, 6.849, 15.822], [0.584, 2.826, 22.858], [0.635, 10.448, 17.795], [2.335, 5.488, 21.758], [9.329, 9.368, 23.226], [9.27, 10.488, 19.578], [2.302, 5.226, 19.606], [7.139, 8.831, 14.894], [5.866, 1.187, 17.822], [7.611, 7.636, 15.917], [7.716, 10.458, 17.475], [3.6, 8.39, 11.778], [4.607, 6.741, 9.631], [4.7, 1.837, 12.857], [3.955, 2.866, 14.489], [0.589, 8.509, 13.641], [0.572, 5.232, 17.647], [7.702, 0.424, 15.059], [7.56, 4.018, 16.325], [0.632, 7.751, 17.621], [8.318, 6.266, 13.489], [5.846, 1.491, 15.523], [7.617, 5.207, 17.596], [8.708, 4.303, 15.262], [7.372, 8.393, 12.027]]}, "run_times": ["melt and quench of 2 cells with the learned potential PET-MAD, 64 runs (162 atoms): 2,547 to 5,842 s each on 4 vCPUs (AMD EPYC, Intel Xeon).", "r²SCAN relaxation, 128 runs (162 atoms): 96 to 943 s each on 16 vCPUs (AMD EPYC, Intel Xeon).", "HSE06 single point, 4 runs (162 atoms): 410 to 901 s each on 16 vCPUs (AMD EPYC, Intel Xeon)."]}